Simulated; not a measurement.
{"subject": "A step of wet etching: the Sc–O bond of ScF₂(H₂O)–OSc(OH)₂(H₂O), attacked in water by HF₂⁻, with 3 further water molecules", "context": "The cluster is a free molecule that stands for one site of Sc₂O₃, with no lattice to hold it. A metal starts with at most four neighbours here, fewer than it has in many solids, and so may react far more easily than its film. Its levels include its uptake of water, which is taken to be fast, so they aren't like for like with a nonmetal's. It can take up only the case's own few waters, which it shares with any second metal, so it may still have too few. The etchant is met in buffered and dilute HF. Clusters and etchants are crossed systematically, so this needn't be a workable etch, and one step's rate isn't a film's etch rate.", "cluster_smiles": "[OH][Sc]([OH])(<-[OH2])[O:2][Sc:1](<-[OH2])([F])[F]", "etchant_smiles": "[F-:3].F", "numbered_atoms": "1 is the centre, 2 leaves it, and 3 or an atom like it attacks. Protons on N, O, S and halogens are free to move, so the names are of the starting forms.", "total_charge": -1, "method": {"search": "A learned potential (OrbMol-v2), with a correction for the solvent that we fitted to DFT, searched at random for the complexes, intermediates and saddles, with protons passing directly or by way of the other molecules. It kept only paths on which the named etchant breaks the named bond, though a water may bind the centre too, and which leave the cluster's other bonds whole. So an attack by another of the molecules, on another bond or on a capping group may be faster. It also left out structures with a further bridge to a metal, which can be much lower. Most of that search ran on a quicker network that we taught to copy the potential, which then refined the lowest. A second search tried more of the waters on each metal, and other ways of sharing them and their protons, at the minima and saddles of the likelier paths, and a third did so again at those that then seemed to decide the barrier. DFT converged those that seemed clearly lower, and ωB97M-V chose among them. B3LYP-D4 binds each of a metal's ligands about 10 kJ/mol more weakly than ωB97M-V. That, and its liking for H₃O⁺, were then allowed for in choosing those forms, the paths and the side wells. All structures are closed shells, so no path by way of radicals, or of the solid's own electrons and holes, was searched.", "structures_and_vibrations": "B3LYP-D4 in PySCF, in a C-PCM continuum of water with SMD's radii (but at least 2 Å for metals), then converged the lowest candidates, followed each saddle downhill to both its ends by relaxations in short steps, and gave the vibrations, by differences of its forces. Its basis is def2-SVP on H to F, and def2-TZVP on heavier atoms without the main groups' f functions, with diffuse functions on N, chalcogens and halogens. Every structure, vibration and energy here is from DFT or beyond. ", "energies": "Final energies are single points by PySCF, in the def2-TZVPD basis with density fitting, in SMD's continuum of water at 25 °C, with SMD18's radii for Br and I and at least 2 Å for each metal. Elements past Kr have def2's scalar-relativistic core potentials, and there is no other relativity, no spin–orbit coupling and no counterpoise correction. The second continuum is C-PCM, with 1.2 times the van der Waals radii (1.32 Å for H, and at least 2.4 Å for metals) and no surface tensions. The values in a vacuum are on the same structures. There most ions with two or more negative charges don't bind their last electrons, which only the basis holds in. CCSD(T) is a composite estimate of its basis limit in a vacuum, with ωB97M-V's solvation energy added: Hartree–Fock in quadruple zeta, MP2's correlation extrapolated from triple and quadruple zeta (both by PySCF), and Psi4's DLPNO-CCSD(T) less its local MP2 in triple zeta, with its normal cut-offs, but for a tight one on pairs and looser ones on triples. The bases are jun-cc-pV(n+d)Z for H, B to F and Al to Cl, cc-pwCVnZ for the d block, and aug-cc-pwCVnZ less its highest diffuse shell for the heavier p block, with core potentials from Cu on. The d block's outer cores and the heavier p block's d shells are correlated, and other cores are frozen. On 14 small reactions of ours, the local approximation was 0.014 eV (0.6% of their mean size) from canonical CCSD(T) on average, and at most 0.04 eV (3%), and bound every complex a little too weakly.", "charges_and_bond_orders": "Charges, Wiberg's bond orders (both in intrinsic atomic orbitals) and frontier levels are ωB97M-V's in SMD. Atoms are numbered by their lines in that point's own structure, and angles are in degrees.", "free_energies": "A free energy adds to each method's energy the zero-point and thermal terms of a rigid rotor and harmonic oscillator, with Grimme's free-rotor entropy for soft modes, at 1 mol/L. Each state is the lowest arrangement that was found for it, with no symmetry number or entropy of conformers, so values are for one bond. Changes of conformer and of hydrogen bonds, the moves of protons away from an intermediate's centre or within the reactants' and products' complexes, and a metal's uptake of water are all taken to be fast.", "barriers_and_rates": "The barrier is the largest rise in free energy along the path, from the separate reactants, their complex, or any intermediate that is reached before that rise's top. B3LYP-D4, with estimated thermal terms, judges which minima off the path are so reached. But where such a minimum seemed deep enough to raise the barrier, and its way in lay within about 30 kJ/mol of that top, ωB97M-V at 25 °C settles it for all methods. Every method's barrier is along the path that is lowest by ωB97M-V, which needn't be its own lowest. Rates are Eyring's, with no tunnelling or recrossing. The continuum is that of pure water at 25 °C at every temperature, which is a rough stand-in for a hot or concentrated bath, and its own entropy is counted in the energy. Bringing molecules together costs a gas's entropy here, so a barrier from the separate reactants probably grows too fast with temperature, by roughly 15 kJ/mol in 100 K, and these rates give no reliable activation energy."}, "known_errors": "These calculations missed their check against measurements, in every method. On 31 measured rates of molecules in water, ωB97M-V's barriers are 13 kJ/mol (17%) off on average, which is over a hundredfold in rate. It orders 49 of 53 clearly different pairs of molecules' rates rightly, but its differences are about as far off as the measured ones are large. Against 19 etch rates of Si, Ge and their compounds, each taken as one site's barrier, it's 27 kJ/mol (30%) off, and orders only 16 of 21 clear pairs rightly, so it doesn't predict selectivities. Its 22 activation energies are 30 kJ/mol (51%) too low on average. No molecule tested an oxidation, fluoride's attack on Si, or any bond of Si or Ge but Si–O, and nothing tested HfO₂, ZrO₂, a low-k film or any III–V compound but AlN. For metals, ωB97M-V's barriers are 15 kJ/mol (29%) too low on average for eight exchanges on dissolved Al and Ga. Against nine etch rates of metals' oxides they are 44 (54%) too low, and order only 8 of 14 clear pairs rightly. In our own tests, three new searches in place of the one, with an earlier and less thorough way of following them up, moved 102 barriers by 4 kJ/mol (6%) on average, 13 of them by over 10, and by at most 26. Converging and vibrating the structures again in a triple-zeta basis on every atom moved 21 smaller cases' barriers by 1.2 kJ/mol (1.4%) on average, and by at most 4. The forces leave out the grid's response. Adding it, on a finer grid, moved 34 structures' free energies by 0.3 kJ/mol on average (0.4% of a typical barrier), and by at most 3.", "separate_reactants": {"about": "The zero of every level is the cluster alone at 1 mol/L, and the etchant together with its waters at 1 mol/L, each in the continuum. The cluster's form has OH(Sc) and OH(Sc)(Sc) in place of the named form's O(Sc)(Sc) and OH₂(Sc), since none was found that is clearly lower by ωB97M-V. Its metal has taken up no more water there, so the other levels include any that it then binds. The etchant's waters are arranged as in a further search, for forms with fewer hydrogen bonds, whose softer vibrations lower the free energy. ", "cluster": {"centre": "Sc6", "centre's_charge": 1.57, "centre's_neighbours": [{"atoms": "Sc6–O5", "group": "OH(Sc), which leaves", "length_ang": 2.05, "bond_order": 0.5, "charge": -0.85, "hydrogen_bonds_accepted": 0}, {"atoms": "Sc6–O7", "group": "OH", "length_ang": 1.986, "bond_order": 0.64, "charge": -0.88, "hydrogen_bonds_accepted": 1, "angle_from_the_leaving_atom": 102}, {"atoms": "Sc6–F8", "group": "F", "length_ang": 1.91, "bond_order": 0.67, "charge": -0.62, "hydrogen_bonds_accepted": 0, "angle_from_the_leaving_atom": 111}, {"atoms": "Sc6–F9", "group": "F", "length_ang": 1.916, "bond_order": 0.65, "charge": -0.62, "hydrogen_bonds_accepted": 0, "angle_from_the_leaving_atom": 110}], "highest_filled_eV": -11.01, "lowest_empty_eV": 0.459, "imaginary_modes_counted_as_real_per_cm": ["22i"]}, "etchant_with_its_waters": {"molecules": "HF₂⁻ + 3 H₂O", "highest_filled_eV": -11.33, "imaginary_modes_counted_as_real_per_cm": ["52i"]}}, "mechanism": "binding first: the metal takes a new group, beside its waters or in place of one, and the bond breaks afterwards", "lowest_path_found": [{"point": "the reactants' complex", "molecules": "Sc₂H₁₃O₈F₂⁺ + 2 F⁻", "free_energy_at_25_C_kJ_per_mol": {"ωB97M-V": -86.4, "PBE0-D3(BJ)": -70.2, "r²SCAN-D4": -90.4, "LC-ωPBE-D3(BJ)": -75.5, "ωB97M-V in C-PCM": -124.9}, "energy_without_thermal_terms_by_ωB97M-V_kJ_per_mol": -184.5, "centre": "Sc6", "centre's_charge": 1.42, "centre's_neighbours": [{"atoms": "Sc6–O5", "group": "OH(Sc), which leaves", "length_ang": 2.147, "bond_order": 0.39, "charge": -0.86, "hydrogen_bonds_accepted": 0}, {"atoms": "Sc6–O3", "group": "OH₂", "length_ang": 2.148, "bond_order": 0.4, "charge": -0.73, "hydrogen_bonds_accepted": 0, "angle_from_the_leaving_atom": 88}, {"atoms": "Sc6–F8", "group": "F", "length_ang": 1.944, "bond_order": 0.63, "charge": -0.63, "hydrogen_bonds_accepted": 0, "angle_from_the_leaving_atom": 89}, {"atoms": "Sc6–F9", "group": "F", "length_ang": 1.956, "bond_order": 0.61, "charge": -0.64, "hydrogen_bonds_accepted": 0, "angle_from_the_leaving_atom": 174}, {"atoms": "Sc6–O13", "group": "OH₂", "length_ang": 2.218, "bond_order": 0.33, "charge": -0.74, "hydrogen_bonds_accepted": 0, "angle_from_the_leaving_atom": 91}, {"atoms": "Sc6–O14", "group": "OH₂", "length_ang": 2.246, "bond_order": 0.29, "charge": -0.77, "hydrogen_bonds_accepted": 0, "angle_from_the_leaving_atom": 86}]}, {"point": "saddle 1", "what": "Between the two ends of its descents, Sc6–F11 forms.", "unstable_mode_per_cm": "120i", "that_mode_mostly_changes": ["Sc6–F11"], "free_energy_at_25_C_kJ_per_mol": {"ωB97M-V": -56.9, "PBE0-D3(BJ)": -35.3, "r²SCAN-D4": -62.1, "LC-ωPBE-D3(BJ)": -43.2, "ωB97M-V in C-PCM": -91.2}, "energy_without_thermal_terms_by_ωB97M-V_kJ_per_mol": -166.0, "centre": "Sc6", "centre's_charge": 1.48, "centre's_neighbours": [{"atoms": "Sc6–O5", "group": "OH(Sc), which leaves", "length_ang": 2.08, "bond_order": 0.46, "charge": -0.85, "hydrogen_bonds_accepted": 0}, {"atoms": "Sc6–F8", "group": "F", "length_ang": 1.909, "bond_order": 0.69, "charge": -0.6, "hydrogen_bonds_accepted": 0, "angle_from_the_leaving_atom": 106}, {"atoms": "Sc6–F9", "group": "F", "length_ang": 1.936, "bond_order": 0.62, "charge": -0.63, "hydrogen_bonds_accepted": 0, "angle_from_the_leaving_atom": 148}, {"atoms": "Sc6–F11", "group": "F", "length_ang": 2.79, "bond_order": 0.1, "charge": -0.69, "hydrogen_bonds_accepted": 3, "angle_from_the_leaving_atom": 76}, {"atoms": "Sc6–O13", "group": "OH₂", "length_ang": 2.214, "bond_order": 0.31, "charge": -0.74, "hydrogen_bonds_accepted": 0, "angle_from_the_leaving_atom": 89}, {"atoms": "Sc6–O14", "group": "OH₂", "length_ang": 2.171, "bond_order": 0.37, "charge": -0.73, "hydrogen_bonds_accepted": 0, "angle_from_the_leaving_atom": 82}]}, {"point": "intermediate 1", "what": "an intermediate with the bond whole, and a new group other than water on the metal", "molecules": "Sc₂H₁₃O₈F₃ + F⁻", "free_energy_at_25_C_kJ_per_mol": {"ωB97M-V": -121.0, "PBE0-D3(BJ)": -92.4, "r²SCAN-D4": -119.2, "LC-ωPBE-D3(BJ)": -103.8, "ωB97M-V in C-PCM": -162.4}, "energy_without_thermal_terms_by_ωB97M-V_kJ_per_mol": -220.9, "centre": "Sc6", "centre's_charge": 1.41, "centre's_neighbours": [{"atoms": "Sc6–O5", "group": "OH(Sc), which leaves", "length_ang": 2.123, "bond_order": 0.41, "charge": -0.87, "hydrogen_bonds_accepted": 0}, {"atoms": "Sc6–F8", "group": "F", "length_ang": 2.012, "bond_order": 0.49, "charge": -0.62, "hydrogen_bonds_accepted": 1, "angle_from_the_leaving_atom": 89}, {"atoms": "Sc6–F9", "group": "F", "length_ang": 1.973, "bond_order": 0.58, "charge": -0.66, "hydrogen_bonds_accepted": 0, "angle_from_the_leaving_atom": 169}, {"atoms": "Sc6–F11", "group": "F", "length_ang": 1.961, "bond_order": 0.6, "charge": -0.65, "hydrogen_bonds_accepted": 0, "angle_from_the_leaving_atom": 93}, {"atoms": "Sc6–O13", "group": "OH₂", "length_ang": 2.251, "bond_order": 0.28, "charge": -0.76, "hydrogen_bonds_accepted": 0, "angle_from_the_leaving_atom": 87}, {"atoms": "Sc6–O14", "group": "OH₂", "length_ang": 2.229, "bond_order": 0.31, "charge": -0.76, "hydrogen_bonds_accepted": 0, "angle_from_the_leaving_atom": 82}]}, {"point": "saddle 2", "what": "Between the two ends of its descents, Sc6–F11 forms.", "unstable_mode_per_cm": "68i", "that_mode_mostly_changes": ["Sc6–F11"], "free_energy_at_25_C_kJ_per_mol": {"ωB97M-V": -89.6, "PBE0-D3(BJ)": -69.3, "r²SCAN-D4": -93.8, "LC-ωPBE-D3(BJ)": -77.0, "ωB97M-V in C-PCM": -128.5}, "energy_without_thermal_terms_by_ωB97M-V_kJ_per_mol": -189.4, "centre": "Sc6", "centre's_charge": 1.46, "centre's_neighbours": [{"atoms": "Sc6–O5", "group": "OH(Sc), which leaves", "length_ang": 2.107, "bond_order": 0.43, "charge": -0.84, "hydrogen_bonds_accepted": 0}, {"atoms": "Sc6–O7", "group": "OH₂", "length_ang": 2.195, "bond_order": 0.33, "charge": -0.75, "hydrogen_bonds_accepted": 0, "angle_from_the_leaving_atom": 82}, {"atoms": "Sc6–F8", "group": "F", "length_ang": 1.922, "bond_order": 0.66, "charge": -0.62, "hydrogen_bonds_accepted": 0, "angle_from_the_leaving_atom": 104}, {"atoms": "Sc6–F9", "group": "F", "length_ang": 1.948, "bond_order": 0.6, "charge": -0.65, "hydrogen_bonds_accepted": 0, "angle_from_the_leaving_atom": 150}, {"atoms": "Sc6–F10", "group": "F", "length_ang": 1.976, "bond_order": 0.55, "charge": -0.63, "hydrogen_bonds_accepted": 1, "angle_from_the_leaving_atom": 87}, {"atoms": "Sc6–F11", "group": "F", "length_ang": 3.4, "bond_order": 0.05, "charge": -0.71, "hydrogen_bonds_accepted": 2, "angle_from_the_leaving_atom": 80}]}, {"point": "intermediate 2", "what": "an intermediate with the bond whole, and a new group other than water on the metal", "molecules": "Sc₂H₁₁O₇F₄⁻ + H₂O", "free_energy_at_25_C_kJ_per_mol": {"ωB97M-V": -138.5, "PBE0-D3(BJ)": -105.9, "r²SCAN-D4": -134.7, "LC-ωPBE-D3(BJ)": -117.7, "ωB97M-V in C-PCM": -178.2}, "energy_without_thermal_terms_by_ωB97M-V_kJ_per_mol": -245.5, "centre": "Sc6", "centre's_charge": 1.4, "centre's_neighbours": [{"atoms": "Sc6–O5", "group": "OH(Sc), which leaves", "length_ang": 2.162, "bond_order": 0.38, "charge": -0.87, "hydrogen_bonds_accepted": 0}, {"atoms": "Sc6–O7", "group": "OH₂", "length_ang": 2.286, "bond_order": 0.26, "charge": -0.76, "hydrogen_bonds_accepted": 0, "angle_from_the_leaving_atom": 90}, {"atoms": "Sc6–F8", "group": "F", "length_ang": 1.984, "bond_order": 0.57, "charge": -0.67, "hydrogen_bonds_accepted": 0, "angle_from_the_leaving_atom": 175}, {"atoms": "Sc6–F9", "group": "F", "length_ang": 2.046, "bond_order": 0.43, "charge": -0.64, "hydrogen_bonds_accepted": 1, "angle_from_the_leaving_atom": 84}, {"atoms": "Sc6–F10", "group": "F", "length_ang": 1.97, "bond_order": 0.59, "charge": -0.66, "hydrogen_bonds_accepted": 0, "angle_from_the_leaving_atom": 91}, {"atoms": "Sc6–F11", "group": "F", "length_ang": 2.025, "bond_order": 0.47, "charge": -0.66, "hydrogen_bonds_accepted": 1, "angle_from_the_leaving_atom": 86}]}, {"point": "saddle 3", "what": "Between the two ends of its descents, H19 moves from O14 to O5 and H21 moves from O3 to O14.", "unstable_mode_per_cm": "818i", "that_mode_mostly_changes": ["O14–H21", "O3–H21"], "free_energy_at_25_C_kJ_per_mol": {"ωB97M-V": -99.8, "PBE0-D3(BJ)": -78.4, "r²SCAN-D4": -108.8, "LC-ωPBE-D3(BJ)": -83.9, "ωB97M-V in C-PCM": -132.8}, "energy_without_thermal_terms_by_ωB97M-V_kJ_per_mol": -195.8, "centre": "Sc6", "centre's_charge": 1.44, "centre's_neighbours": [{"atoms": "Sc6–O5", "group": "OH₂(Sc), which leaves", "length_ang": 2.347, "bond_order": 0.21, "charge": -0.71, "hydrogen_bonds_accepted": 0}, {"atoms": "Sc6–O7", "group": "OH₂", "length_ang": 2.273, "bond_order": 0.28, "charge": -0.75, "hydrogen_bonds_accepted": 0, "angle_from_the_leaving_atom": 81}, {"atoms": "Sc6–F8", "group": "F", "length_ang": 1.969, "bond_order": 0.56, "charge": -0.67, "hydrogen_bonds_accepted": 0, "angle_from_the_leaving_atom": 82}, {"atoms": "Sc6–F9", "group": "F", "length_ang": 2.027, "bond_order": 0.44, "charge": -0.63, "hydrogen_bonds_accepted": 1, "angle_from_the_leaving_atom": 86}, {"atoms": "Sc6–F10", "group": "F", "length_ang": 1.995, "bond_order": 0.51, "charge": -0.61, "hydrogen_bonds_accepted": 1, "angle_from_the_leaving_atom": 85}, {"atoms": "Sc6–F11", "group": "F", "length_ang": 1.941, "bond_order": 0.64, "charge": -0.63, "hydrogen_bonds_accepted": 0, "angle_from_the_leaving_atom": 175}], "other_changing_bonds": [{"atoms": "O3–H21", "length_ang": 1.185, "bond_order": 0.45}, {"atoms": "O5–H19", "length_ang": 1.029, "bond_order": 0.64}, {"atoms": "O14–H19", "length_ang": 1.535, "bond_order": 0.19}, {"atoms": "O14–H21", "length_ang": 1.242, "bond_order": 0.4}]}, {"point": "intermediate 3", "what": "an intermediate with the bond whole, and a new group other than water on the metal", "molecules": "Sc₂H₁₁O₇F₄⁻ + H₂O", "free_energy_at_25_C_kJ_per_mol": {"ωB97M-V": -111.4, "PBE0-D3(BJ)": -85.1, "r²SCAN-D4": -112.2, "LC-ωPBE-D3(BJ)": -93.8, "ωB97M-V in C-PCM": -148.1}, "energy_without_thermal_terms_by_ωB97M-V_kJ_per_mol": -206.9, "centre": "Sc6", "centre's_charge": 1.42, "centre's_neighbours": [{"atoms": "Sc6–O5", "group": "OH₂(Sc), which leaves", "length_ang": 2.374, "bond_order": 0.2, "charge": -0.7, "hydrogen_bonds_accepted": 0}, {"atoms": "Sc6–O7", "group": "OH₂", "length_ang": 2.233, "bond_order": 0.3, "charge": -0.77, "hydrogen_bonds_accepted": 0, "angle_from_the_leaving_atom": 82}, {"atoms": "Sc6–F8", "group": "F", "length_ang": 1.965, "bond_order": 0.58, "charge": -0.66, "hydrogen_bonds_accepted": 0, "angle_from_the_leaving_atom": 86}, {"atoms": "Sc6–F9", "group": "F", "length_ang": 1.953, "bond_order": 0.62, "charge": -0.64, "hydrogen_bonds_accepted": 0, "angle_from_the_leaving_atom": 175}, {"atoms": "Sc6–F10", "group": "F", "length_ang": 2.036, "bond_order": 0.44, "charge": -0.63, "hydrogen_bonds_accepted": 1, "angle_from_the_leaving_atom": 83}, {"atoms": "Sc6–F11", "group": "F", "length_ang": 1.976, "bond_order": 0.55, "charge": -0.68, "hydrogen_bonds_accepted": 0, "angle_from_the_leaving_atom": 86}]}, {"point": "saddle 4", "what": "Between the two ends of its descents, Sc6–O5 breaks.", "unstable_mode_per_cm": "104i", "that_mode_mostly_changes": ["O5–Sc6"], "free_energy_at_25_C_kJ_per_mol": {"ωB97M-V": -100.1, "PBE0-D3(BJ)": -75.9, "r²SCAN-D4": -101.9, "LC-ωPBE-D3(BJ)": -82.3, "ωB97M-V in C-PCM": -132.1}, "energy_without_thermal_terms_by_ωB97M-V_kJ_per_mol": -193.9, "centre": "Sc6", "centre's_charge": 1.48, "centre's_neighbours": [{"atoms": "Sc6–O5", "group": "OH₂(Sc), which leaves", "length_ang": 2.994, "bond_order": 0.06, "charge": -0.72, "hydrogen_bonds_accepted": 0}, {"atoms": "Sc6–O7", "group": "OH₂", "length_ang": 2.207, "bond_order": 0.32, "charge": -0.77, "hydrogen_bonds_accepted": 0, "angle_from_the_leaving_atom": 83}, {"atoms": "Sc6–F8", "group": "F", "length_ang": 1.989, "bond_order": 0.53, "charge": -0.62, "hydrogen_bonds_accepted": 1, "angle_from_the_leaving_atom": 87}, {"atoms": "Sc6–F9", "group": "F", "length_ang": 1.919, "bond_order": 0.68, "charge": -0.61, "hydrogen_bonds_accepted": 0, "angle_from_the_leaving_atom": 170}, {"atoms": "Sc6–F10", "group": "F", "length_ang": 1.979, "bond_order": 0.51, "charge": -0.65, "hydrogen_bonds_accepted": 1, "angle_from_the_leaving_atom": 61}, {"atoms": "Sc6–F11", "group": "F", "length_ang": 1.983, "bond_order": 0.5, "charge": -0.62, "hydrogen_bonds_accepted": 1, "angle_from_the_leaving_atom": 78}]}, {"point": "the products' complex", "molecules": "ScH₉O₆ + ScH₄O₂F₄⁻", "free_energy_at_25_C_kJ_per_mol": {"ωB97M-V": -128.0, "PBE0-D3(BJ)": -97.3, "r²SCAN-D4": -124.6, "LC-ωPBE-D3(BJ)": -109.2, "ωB97M-V in C-PCM": -170.2}, "energy_without_thermal_terms_by_ωB97M-V_kJ_per_mol": -211.1, "centre": "Sc6", "centre's_charge": 1.4, "centre's_neighbours": [{"atoms": "Sc6–O5", "group": "OH₂(Sc), which leaves", "length_ang": 6.422, "bond_order": 0, "charge": -0.71, "hydrogen_bonds_accepted": 0}, {"atoms": "Sc6–O7", "group": "OH₂", "length_ang": 2.261, "bond_order": 0.28, "charge": -0.76, "hydrogen_bonds_accepted": 0}, {"atoms": "Sc6–F8", "group": "F", "length_ang": 1.97, "bond_order": 0.58, "charge": -0.66, "hydrogen_bonds_accepted": 0}, {"atoms": "Sc6–F9", "group": "F", "length_ang": 1.984, "bond_order": 0.54, "charge": -0.68, "hydrogen_bonds_accepted": 0}, {"atoms": "Sc6–F10", "group": "F", "length_ang": 2.043, "bond_order": 0.43, "charge": -0.64, "hydrogen_bonds_accepted": 1}, {"atoms": "Sc6–F11", "group": "F", "length_ang": 1.972, "bond_order": 0.58, "charge": -0.66, "hydrogen_bonds_accepted": 0}, {"atoms": "Sc6–O14", "group": "OH₂", "length_ang": 2.229, "bond_order": 0.31, "charge": -0.76, "hydrogen_bonds_accepted": 0}], "imaginary_modes_counted_as_real_per_cm": ["18i"]}], "barrier": {"at_25_C_kJ_per_mol": {"ωB97M-V": 38.7, "PBE0-D3(BJ)": 34.9, "r²SCAN-D4": 32.8, "LC-ωPBE-D3(BJ)": 35.4, "ωB97M-V in C-PCM": 46.1}, "range_over_the_methods_kJ_per_mol": 13.3, "that_range_as_percent_of_ωB97M-V's_barrier": 34, "by_ωB97M-V_it_runs": "from intermediate 2 to saddle 3", "its_parts_by_ωB97M-V_kJ_per_mol": {"energy_in_a_vacuum": -30.0, "the_continuum": 79.6, "zero_point_energy": -11.8, "thermal_enthalpy": -2.3, "minus_T_times_entropy": 3.2}, "the_same_rise_by_the_structures'_B3LYP-D4_kJ_per_mol": 30.1}, "rates": [{"celsius": 25, "barrier_by_ωB97M-V_kJ_per_mol": 38.7, "log10_of_the_rate_per_second_with_1_mol_per_L_of_etchant": {"ωB97M-V": 6.0, "PBE0-D3(BJ)": 6.7, "r²SCAN-D4": 7.1, "LC-ωPBE-D3(BJ)": 6.6, "ωB97M-V in C-PCM": 4.7}}, {"celsius": 80, "barrier_by_ωB97M-V_kJ_per_mol": 39.5, "log10_of_the_rate_per_second_with_1_mol_per_L_of_etchant": {"ωB97M-V": 7.0, "PBE0-D3(BJ)": 7.5, "r²SCAN-D4": 8.1, "LC-ωPBE-D3(BJ)": 7.7, "ωB97M-V in C-PCM": 6.0}}], "net_reaction": {"about": "That bond's reaction with the neutral reagent, between separate molecules in the continuum with no explicit water, each at 1 mol/L but for water, which is pure. The form of [OH][Sc]([OH])(<-[OH2])[O][Sc](<-[OH2])([F])[F] that is used has OH(Sc) and OH(Sc)(Sc) in place of the named form's O(Sc)(Sc) and OH₂(Sc), since none was found that is clearly lower by ωB97M-V. Against eight measured equilibria, ωB97M-V's net reactions are 28 kJ/mol (109%) too favourable for the four in which HF replaces a borate's OH, and 6 (47%) off on average for the rest. Against the NBS tables (Wagman et al., J. Phys. Chem. Ref. Data 11, Suppl. 2, 1982), ωB97M-V in SMD hydrates a lone HF 14 kJ/mol (43%) too weakly, and a water 4 kJ/mol (16%) too strongly, which by itself makes the side with HF too high.", "smiles": "F + [OH][Sc]([OH])(<-[OH2])[O][Sc](<-[OH2])([F])[F] >> [OH2]->[Sc]([F])([F])[F] + [OH][Sc]([OH])([OH])<-[OH2]", "free_energy_at_25_C_kJ_per_mol": {"ωB97M-V": -29.7, "PBE0-D3(BJ)": -23.0, "r²SCAN-D4": -28.2, "LC-ωPBE-D3(BJ)": -29.2, "CCSD(T)": -24.9, "ωB97M-V in C-PCM": -18.6}, "energy_without_thermal_terms_by_ωB97M-V_kJ_per_mol": -11.1}, "other_saddles_or_held_points": {"about": "These are the structures' own B3LYP-D4 energies, with no thermal terms, above the reactants' complex. None is on the paths above.", "list": [{"between": ["the products' complex", "intermediate 2"], "is_a_saddle": true, "energy_kJ_per_mol": 5.0, "changing_bonds_ang": ["O–Sc 3.22"]}, {"between": ["the products' complex", "intermediate 1"], "is_a_saddle": false, "energy_kJ_per_mol": 26.6, "changing_bonds_ang": ["O–Sc 3.74"]}]}, "starts_in_the_search": 9792, "series": ["MF₂(H₂O)–OM(OH)₂(H₂O), in which what changes is the element M", "ScF₂(H₂O)–OSc(OH)₂(H₂O) with each etchant"], "structures_ang": {"the separate cluster": ["O -2.008 0.339 -2.004", "Sc -0.599 0.959 -0.834", "O 1.250 0.039 -1.333", "O -0.438 2.875 -0.749", "O -0.842 0.148 1.045", "Sc 0.300 -1.322 1.904", "O 1.588 -1.745 0.453", "F -0.769 -2.823 2.409", "F 1.218 -0.633 3.437", "H -2.518 0.845 -2.651", "H 2.047 0.574 -1.476", "H -1.556 0.522 1.587", "H -0.898 3.576 -1.231", "H 1.487 -0.715 -0.670", "H 1.738 -2.640 0.113"], "the reactants' complex": ["O 2.602 0.856 1.105", "Sc 0.471 0.734 1.497", "O 1.449 -1.214 -2.020", "O 0.463 -1.238 1.806", "O 0.178 1.023 -0.517", "Sc -0.509 -0.332 -2.033", "O -1.684 0.909 1.833", "F -0.205 1.048 -3.369", "F -1.077 -1.727 -3.280", "F 3.441 -0.510 -0.767", "F -3.265 -0.521 0.496", "O 0.713 1.987 3.007", "O -2.591 0.383 -1.768", "O -1.062 -1.692 -0.334", "H 1.651 -2.030 -2.499", "H 2.294 -0.926 -1.499", "H 1.286 -1.740 1.895", "H 3.232 0.831 1.840", "H -2.356 0.339 1.329", "H 0.492 1.859 -0.893", "H 2.991 0.287 0.338", "H -2.009 1.004 2.741", "H 1.573 2.308 3.310", "H -2.727 1.341 -1.837", "H -2.977 0.099 -0.878", "H -0.437 -1.658 0.448", "H -1.937 -1.420 0.047"], "saddle 1": ["O 2.849 1.220 0.640", "Sc 1.226 0.106 0.692", "O 1.431 -0.209 2.876", "O 1.906 -1.695 0.005", "O 0.509 0.651 -1.222", "Sc -0.979 -0.320 -2.303", "O -0.666 -1.173 1.040", "F -0.550 -0.071 -4.147", "F -2.512 -1.502 -2.301", "F -0.320 1.228 3.853", "F -2.297 0.522 0.006", "O -0.284 1.645 1.342", "O -2.165 1.549 -2.252", "O 0.283 -2.047 -1.930", "H 0.736 0.362 3.385", "H 2.297 0.005 3.253", "H 2.832 -1.748 -0.270", "H 3.413 1.457 1.387", "H -1.437 -0.649 0.682", "H 0.508 1.611 -1.358", "H -0.428 1.575 2.337", "H -0.664 -2.013 0.557", "H -1.136 1.406 0.901", "H -2.463 1.395 -1.308", "H -2.959 1.606 -2.806", "H 0.983 -1.981 -1.171", "H -0.112 -2.931 -1.889"], "intermediate 1": ["O -0.775 2.657 1.311", "Sc 0.724 0.951 0.950", "O 1.892 2.059 2.115", "O 1.362 1.887 -0.913", "O -0.888 0.284 -0.227", "Sc -1.589 -1.668 -0.681", "O 1.974 -0.631 0.715", "F -1.728 -2.024 1.294", "F -1.942 -3.497 -1.332", "F 0.849 0.605 -2.963", "F -3.436 -1.053 -0.915", "O -0.327 -0.216 2.522", "O 0.550 -2.354 -0.540", "O -1.023 -1.040 -2.744", "H -1.721 2.460 1.217", "H 1.702 2.935 2.475", "H 2.262 2.240 -0.978", "H -0.692 3.199 2.110", "H 2.831 -0.492 0.288", "H -1.234 0.950 -0.838", "H -0.879 -0.954 2.135", "H 1.171 -1.712 -0.042", "H 0.210 -0.612 3.225", "H 0.682 -3.228 -0.144", "H 1.170 1.361 -1.782", "H -0.894 -1.729 -3.412", "H -0.250 -0.378 -2.846"], "saddle 2": ["O -2.412 -0.231 -2.038", "Sc -0.842 -0.618 -0.904", "O 0.647 -0.618 -2.304", "O 0.725 -1.618 0.327", "O -0.422 1.336 -0.320", "Sc 1.313 2.363 0.292", "O 2.251 1.030 -1.178", "F 1.322 3.961 -0.777", "F 3.040 2.362 1.192", "F 0.282 2.996 1.855", "F 1.526 -0.381 2.288", "O -1.476 -2.783 -1.067", "O -0.695 0.678 2.961", "O -1.960 -0.653 1.046", "H -3.010 -0.856 -2.470", "H 1.668 0.352 -1.685", "H 1.503 -1.885 -0.184", "H 1.083 -1.104 1.152", "H -1.194 1.766 0.079", "H 3.094 0.599 -0.975", "H -1.530 -0.141 1.799", "H 0.193 0.241 2.780", "H 0.414 -0.326 -3.197", "H -1.942 -3.078 -1.865", "H -0.537 1.593 2.645", "H -2.217 -1.513 1.412", "H -0.825 -3.473 -0.864"], "intermediate 2": ["O -0.627 -2.282 1.018", "Sc 0.938 -0.708 0.703", "O 0.877 -1.053 -1.304", "O 2.033 1.192 0.505", "O -0.735 0.553 0.703", "Sc -1.400 2.061 -0.695", "O -0.121 1.104 -2.331", "F -1.875 3.385 -2.094", "F 0.364 2.984 -0.221", "F -2.481 2.944 0.695", "F -2.813 0.723 -1.253", "O 2.486 -1.850 1.162", "O -1.810 -1.788 -1.373", "O 0.824 -0.330 2.953", "H -0.320 -3.201 1.066", "H -0.626 0.863 -3.121", "H 2.823 1.211 -0.056", "H 1.442 1.949 0.205", "H -1.503 0.173 1.152", "H 0.316 0.248 -2.013", "H 0.379 0.478 3.254", "H -2.231 -0.896 -1.325", "H 1.591 -1.505 -1.776", "H -1.226 -2.229 0.225", "H -0.864 -1.587 -1.566", "H 1.630 -0.407 3.488", "H 2.928 -2.032 2.001"], "saddle 3": ["O 2.628 0.332 -0.022", "Sc 0.809 1.586 0.343", "O -1.257 1.936 0.720", "O 0.944 2.511 -1.409", "O -0.123 -0.199 -0.914", "Sc -0.007 -2.496 -0.445", "O -2.262 -2.298 -0.654", "F 0.086 -2.619 -2.408", "F -0.369 -1.965 1.477", "F 1.948 -2.174 -0.205", "F -0.090 -4.404 -0.104", "O 0.708 0.236 2.141", "O 1.654 2.933 1.508", "O -2.575 0.342 -0.532", "H 3.140 0.568 -0.810", "H -2.773 -2.769 0.022", "H 1.359 3.376 -1.518", "H -3.073 0.785 -1.234", "H -1.126 0.031 -0.931", "H -2.540 -1.337 -0.589", "H -1.992 1.199 0.152", "H 0.286 -0.653 1.947", "H -1.534 1.996 1.645", "H 2.429 -0.642 -0.104", "H 1.986 3.782 1.187", "H 0.189 -0.099 -1.829", "H 1.556 0.042 2.569"], "intermediate 3": ["O 0.380 -2.357 0.158", "Sc -0.938 -0.745 0.968", "O 0.546 0.244 1.927", "O -2.321 0.734 1.077", "O 0.007 0.339 -0.979", "Sc 2.281 0.596 -1.609", "O 2.475 1.163 0.542", "F 1.701 -0.018 -3.383", "F 4.195 0.782 -1.948", "F 2.435 -1.305 -0.898", "F 1.826 2.493 -1.929", "O -1.552 -2.006 2.359", "O -2.247 -1.589 -0.716", "O -1.325 2.563 -0.530", "H 0.642 -3.046 0.788", "H 0.789 0.007 2.833", "H -3.251 0.558 0.880", "H -0.818 3.212 -0.020", "H -0.408 1.257 -0.917", "H 2.519 2.118 0.699", "H -1.793 1.986 0.150", "H -2.268 -1.790 2.972", "H 1.717 0.809 1.143", "H 1.225 -2.004 -0.253", "H -3.193 -1.379 -0.687", "H -0.433 -0.081 -1.737", "H -2.191 -2.542 -0.891"], "saddle 4": ["O -0.745 -1.705 -0.598", "Sc -1.322 -0.391 1.168", "O 0.419 -0.721 2.187", "O -2.117 0.995 2.365", "O -0.104 1.046 -0.051", "Sc 2.693 0.349 -0.862", "O 2.708 -0.654 1.104", "F 2.301 1.233 -2.600", "F 4.577 0.081 -1.108", "F 2.369 2.028 0.133", "F 1.674 -1.255 -1.430", "O -0.336 1.580 -2.678", "O -2.389 -1.998 1.718", "O -2.900 0.230 -0.398", "H -0.858 -2.657 -0.462", "H 1.782 -0.699 1.576", "H -3.020 1.322 2.262", "H -2.741 -0.121 -1.289", "H 0.608 1.648 0.247", "H 3.317 -0.267 1.752", "H -3.038 1.183 -0.518", "H -0.744 0.837 -3.149", "H 0.396 -1.310 2.953", "H 0.180 -1.577 -0.938", "H -3.053 -1.900 2.414", "H 0.637 1.457 -2.797", "H -0.294 1.267 -1.001"], "the products' complex": ["O 0.395 -1.299 -0.921", "Sc -1.281 0.198 -1.004", "O 0.079 1.692 -1.000", "O -2.907 1.245 -1.479", "O -0.921 -0.148 -3.237", "Sc 2.620 0.372 2.095", "O 0.569 -0.498 2.481", "F 3.304 -1.243 2.992", "F 2.386 1.463 3.736", "F 2.505 -0.503 0.252", "F 4.374 1.161 1.659", "O -2.495 -1.739 -1.249", "O -1.473 0.021 1.001", "O 1.497 2.024 1.107", "H 1.232 -1.008 -0.448", "H 0.540 -1.451 2.647", "H -3.781 0.843 -1.570", "H 1.018 2.647 1.672", "H -0.409 -0.924 -3.516", "H -0.247 -0.285 1.904", "H 0.526 1.986 -1.806", "H -2.411 -2.393 -0.536", "H 0.938 1.905 0.256", "H 0.190 -2.188 -0.598", "H -2.192 0.459 1.476", "H -1.680 -0.098 -3.840", "H -2.375 -2.238 -2.073"]}, "run_times": ["search by a learned potential (OrbMol-v2) plus a model of solvation (27 atoms): 725 s on 32 vCPUs (AMD EPYC).", "convergence of saddles, with the descents to their ends, by B3LYP-D4 in C-PCM water, in PySCF, 11 runs (27 atoms): 420 to 1,143 s each on 16 vCPUs (AMD EPYC, Intel Xeon).", "relaxation of the lowest candidates by B3LYP-D4 in C-PCM water, in PySCF, 11 runs (27 atoms): 336 to 834 s each on 16 vCPUs (AMD EPYC, Intel Xeon).", "search by a learned potential (OrbMol-v2) plus a model of solvation, 8 runs (12 to 27 atoms): 67 to 2,996 s each on 16 vCPUs (AMD EPYC, Intel Xeon).", "vibrations by B3LYP-D4 in C-PCM water, in PySCF, 10 runs (27 atoms): 656 to 1,259 s each on 32 vCPUs (AMD EPYC, Intel Xeon).", "def2-TZVPD single points in PySCF, in four functionals in SMD water, and in ωB97M-V also in C-PCM and a vacuum, 20 runs (27 atoms): 701 to 1,364 s each on 8 vCPUs (AMD EPYC, Intel Xeon).", "relaxation of the lowest candidates by B3LYP-D4 in C-PCM water, in PySCF, 2 runs (15 atoms): 441 to 444 s each on 8 vCPUs (AMD EPYC).", "vibrations by B3LYP-D4 in C-PCM water, in PySCF, 2 runs (15 atoms): 235 to 261 s each on 16 vCPUs (AMD EPYC).", "def2-TZVPD single points in PySCF, in four functionals in SMD water, and in ωB97M-V also in C-PCM and a vacuum, 7 runs (2 to 15 atoms): 11 to 455 s each on 4 vCPUs (AMD EPYC, Intel Xeon).", "relaxation of the lowest candidates by B3LYP-D4 in C-PCM water, in PySCF, 7 runs (2 to 12 atoms): 12 to 136 s each on 4 vCPUs (AMD EPYC, Intel Xeon).", "vibrations by B3LYP-D4 in C-PCM water, in PySCF, 6 runs (2 to 12 atoms): 7 to 189 s each on 4 vCPUs (AMD EPYC, Intel Xeon).", "search by a learned potential (OrbMol-v2) plus a model of solvation, 3 runs (2 to 10 atoms): 11 to 258 s each on 4 vCPUs (AMD EPYC)."]}